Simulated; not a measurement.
{"formula": "Sr5V3O12Cl", "space_group": "P6_3/m", "property": "Raman spectrum", "method": {"name": "harmonic modes at Γ, from force constants, Born charges and Raman tensors by perturbation theory in r²SCAN, with Placzek's formula for a powder's areas at 532 nm and 300 K, off resonance", "program": "The DFT code, with our own scripts for the modes, their symmetries and their areas", "known_error": "In our tests on 40 insulators, half of 110 measured Raman lines were met within 1.4%, and nine in ten within 7%; the line of largest area was the one that is measured strongest in 8 of 10 crystals (whose spectra we took from memory), and no efficiency was set against a measured one."}, "notes": ["Strongest means of largest area. Widths aren't calculated, and a narrow line may stand taller.", "Only a few kinds of bond are examined in naming a mode's motion, so it may also stretch others.", "The remaining notes are on the crystal's structure and ground state.", "In our tests on thirteen oxides of pentavalent V, the gap in r²SCAN was from 13% narrower than the measured one to 30% wider, and more often wider."], "caution": "Some of these results are doubtful; see the notes after them.", "values": {"lines_allowed_by_symmetry": 32, "strongest_line_cm-1": 874, "strongest_line_percent_of_area": 26, "strongest_line_efficiency_1e-9_per_cm_per_sr": 130, "total_efficiency_1e-9_per_cm_per_sr": 520, "lines": [{"frequency_cm-1": 55, "symmetry": "E1g", "area_percent_of_strongest": 13, "kinetic_energy_and_motion": "Sr 52%, O 39%"}, {"frequency_cm-1": 80, "symmetry": "E2g", "area_percent_of_strongest": 6, "kinetic_energy_and_motion": "Sr 76%, O 22%"}, {"frequency_cm-1": 87, "symmetry": "E1g", "area_percent_of_strongest": 5, "kinetic_energy_and_motion": "Sr 70%, O 19%"}, {"frequency_cm-1": 88, "symmetry": "Ag", "area_percent_of_strongest": 10, "kinetic_energy_and_motion": "Sr 81%"}, {"frequency_cm-1": 91, "symmetry": "E2g", "area_percent_of_strongest": 7, "kinetic_energy_and_motion": "Sr 79%"}, {"frequency_cm-1": 112, "symmetry": "Ag", "area_percent_of_strongest": 2, "kinetic_energy_and_motion": "O 50%, V 27%, Sr 24%; shifts VO₄ groups"}, {"frequency_cm-1": 126, "symmetry": "E2g", "area_percent_of_strongest": 2, "kinetic_energy_and_motion": "O 41%, Sr 36%, V 24%; shifts VO₄ groups"}, {"frequency_cm-1": 143, "symmetry": "E1g", "area_percent_of_strongest": 2, "kinetic_energy_and_motion": "O 56%, Sr 42%"}, {"frequency_cm-1": 150, "symmetry": "Ag", "area_percent_of_strongest": 2, "kinetic_energy_and_motion": "Sr 67%, O 18%"}, {"frequency_cm-1": 158, "symmetry": "E2g", "area_percent_of_strongest": "<1", "kinetic_energy_and_motion": "O 44%, Sr 36%, V 20%"}, {"frequency_cm-1": 162, "symmetry": "Ag", "area_percent_of_strongest": 4, "kinetic_energy_and_motion": "Sr 59%, O 22%, V 18%"}, {"frequency_cm-1": 168, "symmetry": "E2g", "area_percent_of_strongest": "<1", "kinetic_energy_and_motion": "Sr 51%, O 35%"}, {"frequency_cm-1": 175, "symmetry": "E1g", "area_percent_of_strongest": 3, "kinetic_energy_and_motion": "O 51%, Sr 25%, V 24%"}, {"frequency_cm-1": 202, "symmetry": "Ag", "area_percent_of_strongest": 6, "kinetic_energy_and_motion": "Sr 56%, O 27%, V 17%"}, {"frequency_cm-1": 208, "symmetry": "E2g", "area_percent_of_strongest": 6, "kinetic_energy_and_motion": "O 59%, V 24%, Sr 18%"}, {"frequency_cm-1": 210, "symmetry": "Ag", "area_percent_of_strongest": 2, "kinetic_energy_and_motion": "O 83%; turns VO₄ groups"}, {"frequency_cm-1": 243, "symmetry": "E1g", "area_percent_of_strongest": 3, "kinetic_energy_and_motion": "O 84%; turns VO₄ groups"}, {"frequency_cm-1": 340, "symmetry": "Ag", "area_percent_of_strongest": 6, "kinetic_energy_and_motion": "O 87%; bends VO₄ groups"}, {"frequency_cm-1": 348, "symmetry": "E1g", "area_percent_of_strongest": 78, "kinetic_energy_and_motion": "O 98%; bends VO₄ groups"}, {"frequency_cm-1": 359, "symmetry": "E2g", "area_percent_of_strongest": 43, "kinetic_energy_and_motion": "O 96%; bends VO₄ groups"}, {"frequency_cm-1": 390, "symmetry": "E2g", "area_percent_of_strongest": 12, "kinetic_energy_and_motion": "O 76%, V 22%; bends VO₄ groups"}, {"frequency_cm-1": 393, "symmetry": "E1g", "area_percent_of_strongest": "<1", "kinetic_energy_and_motion": "O 85%; bends VO₄ groups"}, {"frequency_cm-1": 398, "symmetry": "Ag", "area_percent_of_strongest": 19, "kinetic_energy_and_motion": "O 83%, V 15%; bends VO₄ groups"}, {"frequency_cm-1": 436, "symmetry": "E2g", "area_percent_of_strongest": 1, "kinetic_energy_and_motion": "O 86%; bends VO₄ groups"}, {"frequency_cm-1": 440, "symmetry": "Ag", "area_percent_of_strongest": "<1", "kinetic_energy_and_motion": "O 84%; bends VO₄ groups"}, {"frequency_cm-1": 808, "symmetry": "E2g", "area_percent_of_strongest": 4, "kinetic_energy_and_motion": "O 67%, V 33%; stretches V–O antisymmetrically"}, {"frequency_cm-1": 818, "symmetry": "Ag", "area_percent_of_strongest": 16, "kinetic_energy_and_motion": "O 71%, V 29%; stretches V–O antisymmetrically"}, {"frequency_cm-1": 834, "symmetry": "E2g", "area_percent_of_strongest": 2, "kinetic_energy_and_motion": "O 70%, V 29%; stretches V–O antisymmetrically"}, {"frequency_cm-1": 836, "symmetry": "E1g", "area_percent_of_strongest": 6, "kinetic_energy_and_motion": "O 67%, V 33%; stretches V–O antisymmetrically"}, {"frequency_cm-1": 854, "symmetry": "Ag", "area_percent_of_strongest": 29, "kinetic_energy_and_motion": "O 72%, V 28%; stretches V–O antisymmetrically"}, {"frequency_cm-1": 874, "symmetry": "E2g", "area_percent_of_strongest": "<1", "kinetic_energy_and_motion": "O 94%; stretches V–O"}, {"frequency_cm-1": 874, "symmetry": "Ag", "area_percent_of_strongest": 100, "kinetic_energy_and_motion": "O 90%; stretches V–O"}], "optical_modes_by_where_symmetry_allows_them": {"Raman": "12Ag + 8E1g + 12E2g", "infrared": "8Au + 12E1u", "neither Raman nor infrared": "8Bg + 13Bu + 9E2u"}, "mean_electronic_permittivity": 3.33}, "structure": {"cell": {"a": 10.236, "c": 7.278}, "sites": [["Sr", "4f", "1/3", "2/3", -0.0024], ["Sr", "6h", 0.2516, -0.0007, 0.25], ["V", "6h", 0.0337, 0.6267, 0.25], ["O", "6h", 0.1298, 0.5287, 0.25], ["O", "6h", 0.4884, 0.3301, 0.25], ["O", "12i", 0.0956, 0.7424, 0.0637], ["Cl", "2b", 0, 0, 0]], "relaxed_in": "r²SCAN", "starting_structure": "a measured one from the Crystallography Open Database"}, "ground_state": {"method": "r²SCAN", "program": "dft", "energy_above_hull_meV_per_atom": 0, "magnetic_order": "none"}, "notes_on_the_results": {"notes": ["The line at 348 cm⁻¹ is 78% as strong as the strongest, so the calculation's error could make them change places.", "In the vibration at 874 cm⁻¹, with the largest move of an atom taken as 0.1 Å, the first-order changes of length include +0.01 to +0.12 Å for V–O (1.70 to 1.72 Å long) and −0.08 to +0.01 Å for Sr–O (2.45 to 2.94 Å long, and changing most at 2.50).", "For the three strongest lines, the sites with at least 15% of the kinetic energy are: O3 (81%) in the Ag line at 874 cm⁻¹; O3 (43%), O2 (34%) and O1 (21%) in the E1g line at 348 cm⁻¹; O1 (47%), O2 (26%) and O3 (23%) in the E2g line at 359 cm⁻¹. An element's sites are numbered in the structure's order.", "A separate calculation of its harmonic spectrum, by frozen waves, found no imaginary mode at its own wavevectors."]}, "run_times": {"this_property": ["r²SCAN DFPT Γ-point phonons, permittivity and Born charges with their ground state (42 atoms, 36 k-points, further k-points of its own for the field's response): 3.0 min on 16 vCPUs (Intel Xeon).", "r²SCAN DFPT Raman tensors and χ⁽²⁾ with their ground state (42 atoms, 12 k-points, further k-points of its own for the field's response): 7.0 min on 16 vCPUs (Intel Xeon).", "Together these used 2.7 vCPU-hours."]}}